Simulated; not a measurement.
{"formula": "AgGa5Bi", "space_group": "P4/mmm", "property": "orbital make-up of the electronic states", "method": {"name": "r²SCAN, with Löwdin's projections of the states", "program": "our DFT code", "known_error": "In our tests on 61 crystals, our DFT code and VASP agreed within 0.05 eV on a centre and 1 point on a share nine times in ten, but another choice of orbitals often changes a share by 10 to 60% of itself, and typically moves a centre by 0.1 eV, or by 0.3 for an early metal's d and 0.7 for a metal's p."}, "notes": ["Our DFT code projects the states on free atoms' orbitals, made orthogonal by Löwdin's method, and our own script averages over energy, so counts and shares are approximate.", "A shell's centre is the mean energy of the middle 80% of its filled states, over all its element's atoms, and its marks are the means around their 10% and 90% points. Its count includes its share of the bonds, so a formally empty shell has one too.", "Energies are from the Fermi level, and states are counted down to −12 eV, or −17 for Ga 4s, Ga 4p, Bi 6s and Bi 6p. A shell may have gaps between its marks, so its centre is a mean and needn't be a level. Weight in a distant band can pull a mark far out, and the centre too.", "Densities of states are of both spins, and are converged to about 5%, except beside narrow peaks and in dips. Those at the Fermi level are averaged over about 0.1 eV, so beside a steep edge they take in its tail.", "The rest of the states lies in shells that aren't named, such as most elements' outer s, or in no orbital, as between the atoms. Most metals' empty p shells aren't projected on, so their neighbours' counts and shares take in part of that weight.", "These states are calculated without spin–orbit coupling, which would split Bi 6p."], "structure": {"cell": {"a": 4.106, "c": 8.613}, "sites": [["Ag", "1a", 0, 0, 0], ["Ga", "1c", 0.5, 0.5, 0], ["Ga", "4i", 0, 0.5, 0.2357], ["Bi", "1d", 0.5, 0.5, 0.5]], "relaxed_in": "r²SCAN", "starting_structure": "a calculated one from the Alexandria database"}, "values": {"filled_shells": {"Ag 4d": {"electrons_per_atom": 9.7, "centre_eV": -5.44, "lower_mark_eV": -6.5, "upper_mark_eV": -3.9}, "Ga 4s": {"electrons_per_atom": 1.3, "centre_eV": -5.54, "lower_mark_eV": -9.8, "upper_mark_eV": -1.1}, "Ga 4p": {"electrons_per_atom": 1.9, "centre_eV": -4.08, "lower_mark_eV": null, "upper_mark_eV": -0.7}, "Bi 6s": {"electrons_per_atom": 1.8, "centre_eV": -10.54, "lower_mark_eV": -12.2, "upper_mark_eV": -3.7}, "Bi 6p": {"electrons_per_atom": 2.8, "centre_eV": -3.05, "lower_mark_eV": -7.0, "upper_mark_eV": -0.5}}, "states_at_the_fermi_level_per_eV_per_atom": 0.34, "mean_states_per_eV_per_atom_in_ranges_from_the_fermi_level": {"−1.5 to 0 eV": 0.4, "−0.3 to 0 eV": 0.41, "0 to 0.3 eV": 0.34, "0 to 1.5 eV": 0.39}, "shares_at_the_fermi_level_percent": {"Ga 4p": 50, "Ga 4s": 24, "Bi 6p": 17, "Ag 4d": 3, "Bi 6s": 2, "the rest": 4}, "states_at_the_fermi_level_per_eV_per_atom_of_its_element": {"Ag 4d": 0.07, "Ga 4s": 0.12, "Ga 4p": 0.24, "Bi 6s": 0.038, "Bi 6p": 0.41}}, "ground_state": {"method": "r²SCAN", "program": "our DFT code", "energy_above_hull_meV_per_atom": 160, "magnetic_order": "none"}, "notes_on_the_results": {"notes": ["Part of Ga 4p lies far down, among the s bands, which pull its lower mark down to −9.5 eV, so that isn't given as a value.", "Within 1.5 eV of the Fermi level the density of states, per eV and atom and averaged over about 0.1 eV, is highest (0.46) at +1.35 eV. Within 1.5 eV of the Fermi level it is lowest (0.32) at +0.40 eV."]}, "run_times": {"this_property": ["Our DFT code, r²SCAN single point with density of states (7 atoms, 324 k-points, 2,048-point k-mesh for the density of states): 19 s on 4 vCPUs (AMD EPYC)."]}}